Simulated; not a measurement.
{"title": "Selective deposition: a molecule's loss from a full layer of CF₃COOH [trifluoroacetic acid] on bare Ru(0001), by H₂O [water]", "notation": "A star marks what is bound to the surface. Where an atom or a bond is called the face's, it may be the layer's.", "scope": "Only a few sorts of loss were searched, and “the by-product” is whatever leaves the layer. The co-reactant has to react within the layer. Any that splits elsewhere on the metal and diffuses in is left out. No other isomer of what leaves was searched.", "series": [{"series": "Selective deposition: a molecule's loss from a layer of CF₃COOH [trifluoroacetic acid] on each surface, by H₂O [water]", "what_changes": "the surface"}, {"series": "Selective deposition: a molecule's loss from a layer of each inhibitor on bare Ru(0001), by H₂O [water]", "what_changes": "the inhibitor"}, {"series": "Selective deposition: a molecule's loss from a layer of CF₃COOH [trifluoroacetic acid] on bare Ru(0001), by each co-reactant", "what_changes": "the co-reactant"}], "method": {"slab": "The slab was cut from the bulk crystal, with 4 atomic layers. The lowest 2 are held at the bulk's places. Its pattern was then repeated in a wider cell. It carries a layer of C₂O₂F₃ from CF₃COOH, held by O–Ru bonds (CF₃COOH → C₂O₂F₃* + ½ H₂), with 10 in the cell, or 6.3 per nm². Learned potentials proposed that packing, and it's full by our own criterion. For each sort of loss up to three molecules were tried, from the half that the potential finds better held (or the nearest pairs, for a disulfide), and the easiest is given. A weaker one may go sooner, and the last ones later. For this record DFT relaxed all but the 50 held atoms of the slab's 170 (Ru₁₀₀C₂₀O₂₀F₃₀), in a periodic cell of 13.49 by 13.49 Å at 120° (1.57 nm²) that is 27.5 Å high.", "dft": "Plane-wave PAW DFT, with a cutoff of 570 eV (around which the plane waves fade out), a 2×2 mesh of k-points shifted from Γ by 0.5 and 0.5 of a step, Gaussian smearing of 0.2 eV and a dipole correction. Each gas is one molecule in a box, at the same cutoff. Structures were converged on r²SCAN+rVV10's own forces, to 0.03 eV/Å unless a doubt says otherwise, by our optimiser, in which a learned potential only chooses the next point. Each energy is then a single point with a search for lower electronic states, magnetic ones included. The values in optB88-vdW, rev-vdW-DF2 and RPBE are such single points on r²SCAN+rVV10's structures, and not those methods' own minima or saddles. RPBE has no dispersion term, so can put a state that dispersion binds, as it does a large adsorbed molecule, far too high.", "search_for_poses": "The bound state is the lowest unreacted one that the searches for reactions met, so only places near the reacting sites were tried.", "search_for_reactions": "The sorts of reaction were chosen by rule, from the molecule's groups and the face's sites. Each was searched with the potential PET-MAD (PET-MAD-S 1.6, learned from r²SCAN without spin), with D3(BJ) added, from many docked starts at a few sites of each kind, by climbing from half-made bonds and by driving them. DFT followed the likeliest paths of the likeliest sorts, going by their tops and by how firmly their products are held. A product is its own path's, and a lower one may lie at another site. A saddle has a negative curvature in DFT, and was followed down on both sides. No barrier was searched for between the gas, the bound state and a path's own start. A lower path, or another reaction altogether, may exist.", "warnings": "The optimiser's points go through the program's interface for dynamics, which can warn of a trajectory's energy whenever the search jumps to an unrelated structure. A real change of electronic state at a given structure shows against its single point, and is then listed as a doubt.", "states": "All of these are r²SCAN+rVV10's, unless a key names another method. An atom's number is its place in the cell, and a bonded neighbour is any atom within about 1.3 times the sum of the covalent radii, which at a saddle can be a mere contact. Energies count from the surface before the step, with any arriving gas far away. An imaginary wavenumber is from DFT's curvature along a direction that the optimiser's model gave, so its size is a lower limit. Where a molecule has no bound empty level, its LUMO is a state of its box. A d band's centre is taken from 10 eV below the Fermi level to 5 eV above. The dipole is the whole cell's, and is positive where its positive end is on top. Lists of vibrations hold the other atoms still, and so can give a smaller imaginary one. Positions are those of the molecule and the atoms that hold it, with the vacuum along +z."}, "known_errors": ["This method's transition states missed our check against measurements: r²SCAN+rVV10 put 18 of 19, mostly of small molecules on silicon and metals, lower against the gas than experiments do, and was off by 0.38 eV on average (76% of their mean size, or 3.7 decades in a rate at 250 °C), and rev-vdW-DF2 by 0.30 eV (59%). A second check judged r²SCAN+rVV10's mean errors by pass marks that we fixed beforehand. Its measurements are mostly of small molecules, and its desorptions mostly of weakly bound ones, near 200 K. The 55 free-energy barriers to desorption from metals were 22% off, mostly too high, which passes, but is no better than guessing one value for all (rev-vdW-DF2 was 30% off, mostly too low, and misses). Without Au and Ag r²SCAN+rVV10's error is 32%, which would miss. The 31 on bare oxides and graphite were 18% off, which passes (rev-vdW-DF2 was 29% off, and misses). The 20 prefactors of desorption were 1.5 decades off, mostly too high, which only just passes, but is no better than guessing one value for all. The 16 free-energy barriers to a first reaction on metals were 26% off, mostly too low, which misses (rev-vdW-DF2 was 26% off, mostly too low, and misses). The 14 free-energy barriers to a layer's decomposition on metals were 51% off, mostly too high, which misses, and is no better than guessing one value for all (rev-vdW-DF2 was 50% off, and misses). The worst was four times too high, in a perfect layer that left its fragments no free site, and 3 more layers gave no value. The 10 chances that a precursor reacts at a collision were 4.2 decades off, too high in 8, which misses, and is no better than guessing one value for all (rev-vdW-DF2 was 4.0 decades off, too high in 8, and misses). About half of those references are our estimates from the dose that saturates a face, whereas the calculation is for its best site. The 12 chances that H₂ or CH₄ reacts at a collision with a metal were 1.6 decades off, too high in 12, which passes (rev-vdW-DF2 was 1.0 decades off, too high in 10, and passes). The 43 full layers' densities were 27% off, which misses. On metals the outcome was right for 42 of 43 molecules that react on heating, and 18 of 27 that leave whole, which misses. Another 5 of its slowest cases hadn't ended. No rate was checked for a precursor of Mo, Ru or Hf, on a native oxide, or for any precursor on a layer.", "Outside the rates, energies are electronic ones, extrapolated to no smearing, with no zero-point, thermal or entropy terms and no spin–orbit coupling. They hold for this slab and coverage, and the slab's size wasn't varied for this case.", "The layer is one small, perfect patch, and its neighbours' rearranging adds noise to every energy. A molecule beside a gap, a step or an earlier loss may go much sooner. One that has made further bonds to the face or to its neighbours, which this layer leaves out, may go much later.", "These are calculated steps on ideal slabs, and no forecast of whether or where a film grows, even where the methods agree. A rule that we built on such steps called 22 of 50 published cases of selective deposition rightly (44%), where always saying “no selectivity” gets 25."], "doubts": ["Some of these results are doubtful; see the notes after them."], "binding": {"value": {"quantity": "adsorption energy, which is negative where it binds. With its sign turned it's the barrier to desorption, if none lies in the way of adsorption", "eV": {"r²SCAN+rVV10": -1.34, "optB88-vdW": -1.09, "rev-vdW-DF2": -1.07, "RPBE": -0.01}, "agreement": "The slab's 3 methods with dispersion agree on the sign, and span 0.27 eV, or 20% of r²SCAN+rVV10's value."}, "held_by": "1 bond between its O and the face's Ru and 4 hydrogen bonds between its H and the face's O", "shortest_distances_Å": {"its O to the face's Ru": 2.14, "its H to the face's O": 1.74}, "states": {"the surface alone": {"bonded_neighbours_Å": {"Ru83": "9 Ru at 2.53 to 2.71", "O150": "C151 1.25, Ru88 2.07"}, "bader_charges_e": {"Ru83": 0.06, "O150": -1.16}, "work_function_eV": 6.09, "d_band_centres_from_the_fermi_level_eV": {"Ru83": -1.76}, "dipole_e_Å": -0.88}, "the free molecule": {"bonded_neighbours_Å": {"O171": "H172 0.96, H173 0.96", "H173": "O171 0.96"}, "bader_charges_e": {"O171": -1.14, "H173": 0.57}, "homo_lumo_gap_eV": {"r²SCAN+rVV10": 7.22}}, "the bound molecule": {"bonded_neighbours_Å": {"Ru83": "O171 2.14, 9 Ru at 2.55 to 2.73", "O150": "C151 1.26, Ru88 2.09", "O171": "H172 0.98, H173 0.98, Ru83 2.14", "H173": "O171 0.98"}, "bader_charges_e": {"Ru83": 0.21, "O150": -1.2, "O171": -1.18, "H173": 0.65, "sum over the atoms from the gas": 0.12}, "work_function_eV": 5.95, "dipole_e_Å": -0.77}}, "vibrations": {"method": "r²SCAN+rVV10, harmonic, with imaginary wavenumbers written as negative", "moving_atoms": "H2O4", "zero_point_energy_less_the_reactants_eV": 0.15, "wavenumbers_per_cm": [3564, 3416, 1624, 1013, 1004, 977, 888, 813, 551, 521, 517, 404, 386, 336, 307, 285, 271, 258]}, "positions_Å": "Ru83 5.41 3.16 12.29; Ru88 4.03 5.47 12.27; O150 3.98 5.61 14.36; C151 3.53 6.63 14.94; O171 5.48 3.46 14.41; H172 6.30 3.91 14.68; H173 4.79 4.11 14.68"}, "reactions": [{"sort": "the group's replacement by the co-reactant", "equation": "C₂F₃O₂* + H₂O → CF₃COOH + OH*", "reacting_bonds": {"where_the_path's_search_began": "at a Ru atom bonded to nine Ru, for the first molecule that was tried", "bonds_to_form": ["H172–O159"], "bonds_to_break": ["O171–H172"], "pairs_that_the_search_drew_together": ["O171–Ru83"], "bonds_free_to_break_or_stay": ["O157–Ru78", "O159–Ru82"]}, "outcome": "One saddle was found on the path.", "values": [{"quantity": "barrier, from the bound molecule to the highest saddle", "eV": {"r²SCAN+rVV10": 1.24, "optB88-vdW": 1.16, "rev-vdW-DF2": 1.15, "RPBE": 1.14}, "agreement": "The slab's 3 methods with dispersion span 0.09 eV, or 7% of r²SCAN+rVV10's value."}, {"quantity": "energy of the highest saddle, from the reactants apart", "eV": {"r²SCAN+rVV10": -0.1, "optB88-vdW": 0.07, "rev-vdW-DF2": 0.09, "RPBE": 1.13}, "agreement": "The slab's 3 methods with dispersion disagree on the sign, and span 0.19 eV, about a value near zero. RPBE, without dispersion, has the opposite sign to r²SCAN+rVV10."}, {"quantity": "reaction energy with all the products on the surface, from the reactants apart", "eV": {"r²SCAN+rVV10": -0.25, "optB88-vdW": -0.09, "rev-vdW-DF2": -0.06, "RPBE": 0.97}, "agreement": "The slab's 3 methods with dispersion agree on the sign, and span 0.19 eV, or 76% of r²SCAN+rVV10's value. RPBE, without dispersion, has the opposite sign to r²SCAN+rVV10."}, {"quantity": "reaction energy with the by-product in the gas, from the reactants apart", "eV": {"r²SCAN+rVV10": 0.0, "optB88-vdW": -0.33, "rev-vdW-DF2": -0.53, "RPBE": -2.31}, "agreement": "The slab's 3 methods with dispersion span 0.53 eV."}, {"quantity": "desorption energy of the by-product, which includes the surface's relaxation afterwards, with no barrier searched for", "eV": {"r²SCAN+rVV10": 0.25, "optB88-vdW": -0.24, "rev-vdW-DF2": -0.47, "RPBE": -3.28}, "agreement": "The slab's 3 methods with dispersion disagree on the sign, and span 0.72 eV, or 288% of r²SCAN+rVV10's value. RPBE, without dispersion, has the opposite sign to r²SCAN+rVV10."}], "states": [{"state": "the path's start", "is": "a minimum", "energy_eV": -1.34, "lengths_Å": {"H172–O159": 2.09, "O171–H172": 0.98, "O171–Ru83": 2.14, "O157–Ru78": 2.09, "O159–Ru82": 2.1}, "bonded_neighbours_Å": {"Ru78": "O157 2.09, 9 Ru at 2.56 to 2.73", "Ru82": "O159 2.10, 9 Ru at 2.56 to 2.75", "Ru83": "O171 2.14, 9 Ru at 2.55 to 2.73", "O157": "C158 1.25, Ru78 2.09", "O159": "C158 1.26, Ru82 2.10", "O171": "H172 0.98, H173 0.98, Ru83 2.14", "H172": "O171 0.98"}, "bader_charges_e": {"Ru78": 0.24, "Ru82": 0.23, "Ru83": 0.21, "O157": -1.16, "O159": -1.18, "O171": -1.18, "H172": 0.65, "sum over the atoms from the gas": 0.12}, "work_function_eV": 5.95, "dipole_e_Å": -0.77}, {"state": "the saddle", "is": "a saddle", "energy_eV": -0.1, "lengths_Å": {"H172–O159": 1.01, "O171–H172": 1.8, "O171–Ru83": 1.98, "O157–Ru78": 2.15, "O159–Ru82": 2.23}, "angles_deg": {"O171–H172–O159": 120, "Ru82–O159–H172": 99}, "imaginary_wavenumber_per_cm": 508, "bonded_neighbours_Å": {"Ru78": "O157 2.15, 9 Ru at 2.57 to 2.74", "Ru82": "O159 2.23, 9 Ru at 2.55 to 2.74", "Ru83": "O171 1.98, 9 Ru at 2.56 to 2.74", "O157": "C158 1.21, Ru78 2.15", "O159": "H172 1.01, C158 1.36, Ru82 2.23", "O171": "H173 0.97, Ru83 1.98", "H172": "O159 1.01"}, "bader_charges_e": {"Ru78": 0.19, "Ru82": 0.15, "Ru83": 0.32, "O157": -1.15, "O159": -1.18, "O171": -1.11, "H172": 0.68}, "work_function_eV": 5.86, "dipole_e_Å": -0.68}, {"state": "the path's end", "is": "a minimum", "energy_eV": -0.25, "lengths_Å": {"H172–O159": 0.98, "O171–H172": 2.99, "O171–Ru83": 1.95, "O157–Ru78": 2.15, "O159–Ru82": 2.22}, "bonded_neighbours_Å": {"Ru78": "O157 2.15, 9 Ru at 2.57 to 2.73", "Ru82": "O159 2.22, 9 Ru at 2.55 to 2.73", "Ru83": "O171 1.95, 9 Ru at 2.57 to 2.74", "O157": "C158 1.21, Ru78 2.15", "O159": "H172 0.98, C158 1.34, Ru82 2.22", "O171": "H173 0.97, Ru83 1.95", "H172": "O159 0.98"}, "bader_charges_e": {"Ru78": 0.2, "Ru82": 0.15, "Ru83": 0.34, "O157": -1.16, "O159": -1.19, "O171": -1.06, "H172": 0.67}, "work_function_eV": 5.76, "dipole_e_Å": -0.6}, {"state": "the surface after the step", "is": "a minimum", "lengths_Å": {"O171–Ru83": 2.21}, "bonded_neighbours_Å": {"Ru78": "O171 2.17, 9 Ru at 2.55 to 2.73", "Ru82": "O171 2.15, 9 Ru at 2.55 to 2.72", "Ru83": "O171 2.21, 9 Ru at 2.54 to 2.75", "O171": "H173 0.97, Ru82 2.15, Ru78 2.17, Ru83 2.21"}, "bader_charges_e": {"Ru78": 0.21, "Ru82": 0.21, "Ru83": 0.2, "O171": -1.14}, "work_function_eV": 5.98, "dipole_e_Å": -0.79, "other_bonds_since_the_reactants": "Ru78–O171 and Ru82–O171 formed"}, {"state": "the leaving gas", "is": "a molecule of C₂HO₂F₃", "lengths_Å": {"H172–O159": 0.97}, "bonded_neighbours_Å": {"O157": "C158 1.19", "O159": "H172 0.97, C158 1.34", "H172": "O159 0.97"}, "bader_charges_e": {"O157": -1.18, "O159": -1.14, "H172": 0.61}, "homo_lumo_gap_eV": {"r²SCAN+rVV10": 5.75}}], "vibrations_at_its_top": {"method": "r²SCAN+rVV10, harmonic, with imaginary wavenumbers written as negative", "moving_atoms": "C2H2F3O5", "zero_point_energy_less_the_reactants_eV": 0.07, "wavenumbers_per_cm": [3621, 2977, 1729, 1291, 1256, 1236, 1170, 1092, 1011, 999, 964, 825, 741, 712, 650, 617, 549, 546, 516, 503, 480, 447, 440, 315, 307, 290, 271, 268, 247, 188, 156, 149, 142, 123, 112, -513]}, "positions_Å": {"the saddle": "Ru78 6.76 0.77 12.32; Ru82 8.12 3.10 12.29; Ru83 5.41 3.16 12.32; O157 6.94 0.91 14.45; C158 7.40 1.84 15.07; O159 7.94 2.94 14.51; C160 7.48 1.86 16.62; F161 6.77 2.89 17.08; F162 7.05 0.74 17.14; F163 8.74 2.06 16.98; O171 5.51 3.32 14.29; H172 7.24 3.66 14.66; H173 5.03 4.09 14.63", "the surface after the step": "Ru78 6.74 0.82 12.28; Ru82 8.07 3.09 12.27; Ru83 5.45 3.11 12.26; O171 6.79 2.34 13.83; H173 6.95 2.31 14.78"}}], "rates": {"about": "Rates are by transition-state theory, from each named method's energies on r²SCAN+rVV10's structures, with a value for each temperature. The spread is the range of the methods' logarithms. rev-vdW-DF2 and optB88-vdW are close kin, so their agreement shows little. Gases are ideal, with their translation, rigid rotation, symmetry number and spin. Calculated vibrations are r²SCAN+rVV10's harmonic ones, of the whole molecule and of the surface's light atoms that it engages. A small imaginary one counts as real, and any under 50 cm⁻¹ is raised to that. Every site is taken to cover 0.2 nm², to match the calculated one, to ignore its neighbours and to trap each molecule that strikes it while it's empty. Desorption follows from that by detailed balance. “At once” marks a constant over kT/h, about 10¹³ s⁻¹, where this theory fails and no spread is given. A reaction's rate is how fast an unreacted site is converted for good, if that were its only reaction. A layer's group that leaves as a molecule counts as lost only once it's in the gas. The rate includes the wait for a molecule, so it can't exceed the collisions, and methods that all reach that limit may still differ on the barrier. Tunnelling, other conformers and a weakly bound molecule's free gliding are left out, so the spread isn't the whole error. These are single steps on an ideal face, and not rates of growth.", "celsius": [150, 250, 350, 450], "gas_pressure_Pa": 10, "log10_collisions_with_a_site_per_second": [4.8, 4.7, 4.7, 4.7], "the_whole_molecule": {"vibrations": "calculated", "entropy_of_adsorption_J_per_mol_K_at_250_C_and_1_bar": -166, "desorption": {"log10_prefactor_per_second_at_250_C": 17.2, "arrhenius_activation_energy_eV_at_250_C": {"r²SCAN+rVV10": 1.22, "rev-vdW-DF2": 0.95, "optB88-vdW": 0.97}, "log10_rate_constant_per_second": {"r²SCAN+rVV10": [2.7, 5.4, 7.3, 8.7], "rev-vdW-DF2": [5.9, 8.0, 9.5, 10.5], "optB88-vdW": [5.6, 7.8, 9.3, 10.4], "spread": [3.2, 2.6, 2.2, 1.8]}}, "log10_share_of_sites_taken_if_it_did_not_react": {"r²SCAN+rVV10": [0.0, -0.8, -2.6, -4.0], "rev-vdW-DF2": [-1.1, -3.3, -4.8, -5.9], "optB88-vdW": [-0.9, -3.1, -4.6, -5.7], "spread": [1.1, 2.5, 2.2, 1.9]}}, "reactions": [{"equation": "C₂F₃O₂* + H₂O → CF₃COOH + OH*", "vibrations": "calculated", "over_its_transition_state_from_the_bound_molecule": {"log10_prefactor_per_second_at_250_C": 13.0, "arrhenius_activation_energy_eV_at_250_C": {"r²SCAN+rVV10": 1.19, "rev-vdW-DF2": 1.1, "optB88-vdW": 1.11}, "log10_rate_constant_per_second": {"r²SCAN+rVV10": [-1.1, 1.6, 3.4, 4.7], "rev-vdW-DF2": [-0.1, 2.4, 4.1, 5.3], "optB88-vdW": [-0.2, 2.3, 4.0, 5.2], "spread": [1.0, 0.8, 0.7, 0.6]}}, "log10_reverse_rate_constant_per_second": {"r²SCAN+rVV10": [11.3, 11.6, 11.7, 11.9], "rev-vdW-DF2": [11.4, 11.6, 11.8, 11.9], "optB88-vdW": [11.2, 11.5, 11.7, 11.8], "spread": [0.2, 0.1, 0.1, 0.1]}, "desorption_of_its_by_product": "at once", "log10_chance_that_a_colliding_molecule_reacts_before_it_leaves": {"r²SCAN+rVV10": [-3.8, -3.9, -3.9, -3.9], "rev-vdW-DF2": [-6.0, -5.7, -5.4, -5.2], "optB88-vdW": [-5.8, -5.5, -5.3, -5.1], "spread": [2.2, 1.8, 1.5, 1.3]}, "log10_rate_per_site_per_second": {"r²SCAN+rVV10": [-1.1, 0.8, 0.8, 0.7], "rev-vdW-DF2": [-1.2, -0.9, -0.7, -0.6], "optB88-vdW": [-1.1, -0.8, -0.6, -0.5], "spread": [0.1, 1.7, 1.5, 1.3]}}]}, "notes_on_the_results": {"doubts": ["The layer is crowded, in that its weakest molecule gains 0.7 eV less than a lone one in r²SCAN+rVV10. Any one molecule's loss can relieve that, so a fast loss may only thin the layer."]}, "run_times": ["r²SCAN+rVV10 relaxation, with the learned potential PET-MAD choosing the steps, 5 runs (165 to 173 atoms): 344 to 1,249 s each on 16 vCPUs (AMD EPYC, Intel Xeon).", "r²SCAN+rVV10 single point, with a search for lower electronic states, 8 runs (165 to 173 atoms): 2,530 to 6,502 s each on 16 vCPUs (AMD EPYC, Intel Xeon).", "r²SCAN+rVV10 relaxation of a molecule in the DFT code, with the learned potential PET-MAD choosing the steps, 2 runs (3 to 8 atoms): 14 to 120 s each on 8 vCPUs (AMD EPYC, Intel Xeon).", "r²SCAN+rVV10 single point of a molecule in the DFT code, with a search for lower electronic states, 2 runs (3 to 8 atoms): 15 to 31 s each on 8 vCPUs (AMD EPYC).", "search for the step's paths with the learned potential PET-MAD and D3(BJ) (173 atoms): 5,302 s on 32 vCPUs (Intel Xeon).", "r²SCAN+rVV10 search for saddles and their ends in the DFT code, with the learned potential PET-MAD choosing the steps (173 atoms): 3,662 s on 16 vCPUs (AMD EPYC).", "anneals by molecular dynamics, and relaxations with a learned potential, and not DFT (165 atoms): 49 s on one shared H100.", "rev-vdW-DF2 single point of a molecule in the DFT code, with a search for lower electronic states, 2 runs (3 to 8 atoms): 12 to 46 s each on 8 vCPUs (AMD EPYC, Intel Xeon).", "optB88-vdW single point of a molecule in the DFT code, with a search for lower electronic states, 2 runs (3 to 8 atoms): 11 to 46 s each on 8 vCPUs (AMD EPYC, Intel Xeon).", "RPBE single point of a molecule in the DFT code, with a search for lower electronic states, 2 runs (3 to 8 atoms): 7 to 27 s each on 8 vCPUs (AMD EPYC, Intel Xeon).", "rev-vdW-DF2 single point, with a search for lower electronic states (170 atoms): 2,041 s on 16 vCPUs (Intel Xeon).", "optB88-vdW single point, with a search for lower electronic states (170 atoms): 1,218 s on 16 vCPUs (AMD EPYC).", "RPBE single point, with a search for lower electronic states (170 atoms): 1,213 s on 16 vCPUs (AMD EPYC).", "a run of the DFT code that needed more memory (173 atoms): 6,509 s on 16 vCPUs (Intel Xeon).", "rev-vdW-DF2 single points on 4 structures in the DFT code, with a search for lower electronic states (173 atoms): 2,078 s on 32 vCPUs (AMD EPYC).", "optB88-vdW single points on 4 structures in the DFT code, with a search for lower electronic states (173 atoms): 12,702 s on 16 vCPUs (Intel Xeon).", "RPBE single points on 4 structures in the DFT code, with a search for lower electronic states (173 atoms): 15,311 s on 16 vCPUs (Intel Xeon).", "r²SCAN+rVV10 force constants by finite differences in the DFT code, 8 runs (165 to 173 atoms): 3,154 to 21,757 s each on 16 vCPUs (Intel Xeon).", "r²SCAN+rVV10 force constants by finite differences in the DFT code, 2 runs (3 to 8 atoms): 36 to 775 s each on 8 vCPUs (AMD EPYC, Intel Xeon)."]}